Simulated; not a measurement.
{"series": "Interstitial Na at the 30° Shockley partial in diamond-cubic elements", "what_changes": "the host", "about": "These values are gathered from the members' own records, and the series may have further members that aren't given here. A pair of members is compared in the methods that have both. The methods disagree on it if two put it in opposite orders, each by more than any stated margin, and it's otherwise too close to tell if one is within that margin. Signs are counted likewise. A percentage is null where the mean size is within the margin. Agreement between methods doesn't show that they're right.", "quantities": [{"quantity": "the binding energy at the best place found, with the Fermi level at mid-gap unless a note says otherwise, in eV (positive for attraction)", "methods_and_checks": ["Plane-wave PAW DFT, on periodic arrays of dislocations 1 to 4 nm apart. r²SCAN relaxed the structures, and the other methods are single points. This kind of calculation missed its small check against measurements. In Si, r²SCAN binds neutral O 44% and neutral B 90% more strongly than measured, and neutral Au 53% more weakly, though measurements average over sites. A weaker check of sites, mostly against images of nitride alloys, passed with 9 of 10: in eight cases in GaN, AlN and diamond (four from one experiment) r²SCAN puts the solute on the observed side of the core, as its size alone would, and in GaN it picks the dislocation that gathers more Al, but not the one that gathers more Mg. Binding energies in other hosts, and the charge levels, are unchecked."], "members": [{"member": "diamond", "note": "Its charge is +1 at the core and +1 in the perfect crystal.", "r²SCAN": 9.1, "HSE06": 9.17, "dielectric-dependent r²SCAN hybrid": 9.24}, {"member": "Si", "note": "Its charge is +1 at the core and +1 in the perfect crystal.", "r²SCAN": 1.76, "HSE06": 1.74, "dielectric-dependent r²SCAN hybrid": 1.75}, {"member": "Ge", "note": "Its charge is +1 at the core and +1 in the perfect crystal. Its record lists doubts.", "r²SCAN": 1.33, "HSE06": 1.34, "dielectric-dependent r²SCAN hybrid": 1.33}], "agreement": {"margin": 0.03, "all methods": {"on_each_member's_sign": {"agree": 3, "disagree": 0}, "on_each_pair's_order": {"agree": 3, "disagree": 0}}, "HSE06 against r²SCAN": {"on_each_member's_sign": {"agree": 3, "disagree": 0}, "on_each_pair's_order": {"agree": 3, "disagree": 0}, "mean_difference": 0.02, "mean_absolute_difference_as_percent_of_the_mean_size": 0.8, "mean_absolute_difference_in_changes_between_members_as_percent_of_their_mean_size": 1.2}, "dielectric-dependent r²SCAN hybrid against r²SCAN": {"on_each_member's_sign": {"agree": 3, "disagree": 0}, "on_each_pair's_order": {"agree": 3, "disagree": 0}, "mean_difference": 0.0433, "mean_absolute_difference_as_percent_of_the_mean_size": 1.2, "mean_absolute_difference_in_changes_between_members_as_percent_of_their_mean_size": 1.9}}}]}